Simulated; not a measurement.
{"formula": "La3Ag9Au2", "space_group": "Immm", "property": "Mössbauer parameters", "of": {"nucleus": "197Au"}, "method": {"name": "r²SCAN", "program": "dft", "known_error": "Those of linear gold(I) were 11 to 38% too small, and those of square-planar gold(III) up to 1.9 mm/s off, most of all where the measured one is near zero."}, "notes": ["Spin–orbit coupling is left out, which can move the gradients at and beside Au. In our tests it moved some heavy elements' by next to nothing, and Bi's in Bi₂Se₃ by over half.", "The line was fitted to shifts from −1.47 to +2.45 mm/s, so one outside that range may be further off."], "structure": {"cell": {"a": 4.669, "b": 9.603, "c": 13.78}, "sites": [["La", "2a", 0, 0, 0], ["La", "4i", 0, 0, 0.3163], ["Ag", "2d", 0.5, 0, 0.5], ["Ag", "8l", 0, 0.2756, 0.1236], ["Ag", "8l", 0, 0.3578, 0.3192], ["Au", "4h", 0, 0.2179, 0.5]], "relaxed_in": "r²SCAN", "starting_structure": "a calculated one from the Alexandria database"}, "values": {"sites": {"Au": {"isomer_shift_mm_per_s": null, "quadrupole_splitting_mm_per_s": 1.75, "Vzz_1e21_V_per_m2": 16.5, "asymmetry": 0.02, "Vzz_axis": "along b"}}}, "ground_state": {"method": "r²SCAN", "program": "dft", "energy_above_hull_meV_per_atom": 54, "magnetic_order": "none"}, "notes_on_the_results": {"notes": ["The parameters are for atoms at rest. Velocities are for the γ ray of 77.3 keV. The splitting has the sign of eQVzz, for the ground level's tabulated quadrupole moment Q of +547 mb (Stone, IAEA, INDC(NDS)-0833, 2021).", "At Au the isomer shift comes out as +3.76 mm/s.", "By Löwdin's projections in the DFT code, Au's d orbitals hold 9.72 electrons, and dxy + dx²−y² − (dxz + dyz)/2 − dz² is 0.00, with z along the axis of Vzz. These counts move charge from anions to cations, so they compare only between sites with like neighbours, and to about 0.03 electron. A positive imbalance makes Vzz more positive, but uneven p orbitals, which aren't counted, often outweigh it.", "The isomer shift is against a source in Pt, from the density at the nucleus by a straight line that is fitted to the measured shifts of 12 sites. It misses those by nearly a fifth of their range, so the shift isn't given as a value."]}, "run_times": {"this_property": ["r²SCAN single point with electric field gradients (14 atoms, 675 k-points): 4.0 min on 4 vCPUs (Intel Xeon).", "r²SCAN single point with electric field gradients on a coarser k-mesh as a check (14 atoms, 288 k-points): 64 s on 4 vCPUs (Intel Xeon).", "r²SCAN single point (14 atoms, 288 k-points): 15 s on 16 vCPUs (AMD EPYC).", "Together these used 24 vCPU-minutes."]}}